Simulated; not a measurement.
{"formula": "MgSiAsP", "space_group": "Cc", "property": "refractive index and optical absorption", "method": {"name": "r²SCAN by independent particles, moved to HSE06's gap, without excitons, local fields, phonons or spin–orbit coupling", "program": "dft", "known_error": "In our tests on 54 crystals with direct gaps over 1.2 eV, it missed the refractive index measured below the gap by 3% on average, while Abbe numbers were about a quarter too high, and absorption near the edge was often only half the measured."}, "notes": ["The onsets share the error of HSE06's gap. In our tests on 150 semiconductors to which it gave 1 to 4 eV, HSE06 missed the measured gap by 0.3 eV on average, and was up to about 1 eV too narrow in ionic ones.", "The remaining notes are on the crystal's structure and ground state.", "The gap in r²SCAN is typically 20 to 30% too narrow, by our tests."], "caution": "Some of these results are doubtful; see the notes after them.", "values": {"refractive_index_at_long_wavelengths": 2.85, "electronic_permittivity": 8.15, "refractive_index_at_589_nm": 3.15, "refractive_index_at_589_nm_by_polarisation": {"at 4° from a": 3.13, "along b": 3.14, "nearly perpendicular to the ab plane": 3.2}, "birefringence_at_long_wavelengths": 0.028, "birefringence_at_589_nm": 0.065, "abbe_number": null, "onset_of_direct_absorption_at_1_per_μm_eV": 2.69, "onset_above_band_gap_eV": 0.82, "onset_of_direct_absorption_at_10_per_μm_eV": 3.17, "direct_absorption_at_589_nm_per_μm": 0.006, "efficiency_of_an_ideal_solar_cell_0.5_μm_thick_by_direct_absorption_percent": 6.3}, "structure": {"cell": {"a": 8.232, "b": 8.231, "c": 6.595, "beta": 127.79}, "sites": [["Mg", "4a", 0, 0.1316, 0], ["Si", "4a", 0.0119, 0.3803, 0.4997], ["As", "4a", 0.152, 0.1431, 0.7497], ["P", "4a", 0.1127, 0.3967, 0.2502]], "relaxed_in": "r²SCAN", "starting_structure": "a calculated one from the Open Quantum Materials Database"}, "ground_state": {"method": "r²SCAN", "program": "dft", "energy_above_hull_meV_per_atom": 2, "magnetic_order": "none"}, "notes_on_the_results": {"notes": ["Every transition is moved up by 0.33 eV, which makes the least direct gap 1.86 eV, as in HSE06. That is also its band gap.", "The transition across r²SCAN's least direct gap, at Γ, is forbidden or nearly so: its Kane energy 2|p|²/m is under 0.01 eV. The first transition at that point whose mean Kane energy is 1 eV or more lies 1.28 eV higher.", "Direct absorption that is under 1 per μm, but can still matter in a thick piece, begins at the least direct gap of 1.86 eV.", "Some polarisation reaches 1 per μm at 2.62 eV, and at 2.88 eV all of them do, a spread of 0.25 eV.", "Up to 9 eV, the mean ε₂, smoothed, has a peak of 17 at 5.1 eV.", "Light of 589 nm lies above the direct gap, so the index there is the real part of a complex one, which we haven't tested and which can change fast with the wavelength. The mean index rises by 0.3062 from 656 to 486 nm, for an Abbe number of 7.0, which doesn't count, since the crystal absorbs at or near those wavelengths.", "Sunlight (AM1.5G) offers 17.9 mA/cm² above the band gap of 1.86 eV, of which a film 500 nm thick on a mirror, with no reflection at its front, absorbs 4.5. With only the radiative loss of a perfect absorber with that gap, a film's efficiency would be 6.3%."]}, "run_times": {"this_property": ["HSE06 single point with band energies (8 atoms, 60 k-points, bands at 4 k-points): 44 s on 16 vCPUs (AMD EPYC).", "r²SCAN single point with independent-particle optics, 2 runs (8 atoms, 5×5×5 k-mesh): 11 s (1 k-point for the optics, 14 empty bands) and 2.9 min (34 empty bands) on 4 vCPUs (AMD EPYC).", "Together these used 24 vCPU-minutes."]}}